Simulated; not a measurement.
{"formula": "SrBe3O4", "space_group": "P-62c", "property": "point defect", "of": {"defect": "La on Sr's site"}, "method": {"name": "HSE06 supercell at one k-point, with the atoms held where r²SCAN left them after a search in PBEsol, and corrected for its size", "program": "VASP 6.6.1, with our DFT code for the band gap and the permittivities, and pydefect 0.10.1 for the correction"}, "notes": ["Charges from +1 to −1 were calculated, in a supercell of 112 atoms whose images lie 10.0 Å apart. There, at one mean-value k-point, away from Γ, VASP relaxed eleven defect structures with PBEsol, and then, with r²SCAN, the best at each charge that the defect held. A relaxation stops, often at its first step in the second functional, once it is predicted to gain under 4 meV more in the first or 8 meV in the second, and that gain is counted. One that runs out of steps may have up to 50 meV left. The size correction (after Kumagai and Oba) uses a static permittivity of 8.0 to 8.8 by axis.", "Where La has a partly filled d or f shell, its levels are less sure, since its structures and spins come from semilocal functionals, and a hybrid too can misplace such a shell.", "Only the nearest neighbours are listed, so longer bonds may be left out.", "The remaining notes are on the crystal's structure and ground state.", "The gap in r²SCAN is typically 20 to 30% too narrow, by our tests."], "caution": "Some of these results are doubtful; see the notes after them.", "values": {"host_band_gap_eV": 5.72, "stable_charges": null, "transition_levels": [{"charges": "+1/0", "above_valence_band_eV": null, "below_conduction_band_eV": null}, {"charges": "0/-1", "above_valence_band_eV": null, "below_conduction_band_eV": null}]}, "structure": {"cell": {"a": 4.587, "c": 8.917}, "sites": [["Sr", "2c", "1/3", "2/3", 0.25], ["Be", "2a", 0, 0, 0], ["Be", "4f", "1/3", "2/3", 0.5711], ["O", "2d", "2/3", "1/3", 0.25], ["O", "6g", 0.3344, 0, 0]], "relaxed_in": "r²SCAN", "starting_structure": "a measured one from the Crystallography Open Database"}, "ground_state": {"method": "r²SCAN", "program": "our DFT code", "energy_above_hull_meV_per_atom": 0, "magnetic_order": "none"}, "notes_on_the_results": {"notes": ["VASP then ran HSE06 on three of the defect's structures and on the perfect cell, with the atoms held. Those are the states that were stable in r²SCAN or might become so, with any other spin that lay lowest in PBEsol but that neither of the two could hold, and the hybrid hasn't tested any other charge. The valence-band top is the perfect cell's highest level, moved by r²SCAN's step from its k-point to the true top, and the gap of 5.7 eV is HSE06's by our DFT code.", "The study in r²SCAN has these doubts. At a charge of 0 the electron settles on La, whose empty 4f levels r²SCAN puts too low, so that charge's energy and levels aren't settled. Whether a charge more negative than 0 is stable isn't known, since that turns on an energy that this method can't give. The hybrid ran only on its structures, so a level beside a charge of 0 isn't settled here either.", "As the Fermi level rises through the gap, the defect's charge seems to go from +1 to 0, then −1. (+1/0) isn't settled, and came out 4.92 eV above the valence-band top and 0.81 eV below the conduction-band bottom. (0/−1) isn't settled, and came out 5.58 eV above the valence-band top and 0.15 eV below the conduction-band bottom.", "Counting from the valence-band top, the study from r²SCAN's energies, in the same gap, has (+1/0) at 4.89 eV; (0/−1) at 5.66 eV. Not all of that study's levels are settled.", "At a charge of +1, it has 9 O at 2.51 to 2.69 Å and 8 Be at 2.88 to 3.11 Å, where Sr had 9 O at 2.65 to 2.70 Å and 8 Be at 2.86 to 3.09 Å. At a charge of 0, with one unpaired electron and 35% of the atoms' spin on one La, it has 9 O at 2.51 to 2.76 Å and 8 Be at 2.89 to 3.20 Å, where Sr had 9 O at 2.65 to 2.70 Å and 8 Be at 2.86 to 3.09 Å. At a charge of −1, it has 8 O at 2.51 to 2.78 Å and 8 Be at 2.88 to 3.05 Å, where Sr had 9 O at 2.65 to 2.70 Å and 8 Be at 2.86 to 3.09 Å (of which 2 Be are now 3.33 Å away and 1 O is now 3.10 Å away), and lies 0.3 Å off the site.", "HSE06 often makes so wide a gap too narrow, by a few tenths of an eV or, in the widest, by over 2 eV, so levels may lie further from one edge or both than is given, and one just inside the true gap may be missed."], "on_the_method": {"known_error": "Twenty donors' levels were 0.13 eV from measured ones on average, but the eight deeper than 0.1 eV were 0.3 off and the worst 1.2."}}, "run_times": {"this_property": ["Our DFT code, r²SCAN single point (16 atoms, 75 k-points): 10 s on 4 vCPUs (AMD EPYC).", "Our DFT code, HSE06 single point with band energies (16 atoms, 48 k-points, bands at 1 k-point): 12 s on 16 vCPUs (AMD EPYC).", "Our DFT code, r²SCAN single point with band energies (16 atoms, 196 k-points, bands at 4 k-points): 14 s on 4 vCPUs (Intel Xeon).", "Our DFT code, r²SCAN DFPT Γ-point phonons, permittivity and Born charges with their ground state (16 atoms, 75 k-points, further k-points of its own for the field's response): 21 s on 16 vCPUs (AMD EPYC).", "pydefect, finite-size charge corrections, 12 runs: 2 to 3 s each on 4 vCPUs, summing to 32 s.", "Its runs, timed or not, include those on the perfect crystal, and the semilocal search for the defect's structures."]}}